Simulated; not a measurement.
{"series": "Films of TiNi2Cu (space group Pmmn) with diffuse faces", "what_changes": "the face and the current's direction", "about": "These values are gathered from the members' own records, and the series may have further members that aren't given here. A pair of members is compared in the methods that have both. The methods disagree on it if two put it in opposite orders, each by more than any stated margin, and it's otherwise too close to tell if one is within that margin. Signs are counted likewise. A percentage is null where the mean size is within the margin. Agreement between methods doesn't show that they're right.", "quantities": [{"quantity": "the resistivity at 10 nm and 295 K, in µΩ cm", "methods_and_checks": ["Plane-wave PAW DFT, on perfect crystals, each at its functional's own 0 K lattice. Each film or square line is a flawless single crystal at 295 K, with the bulk's bands, and with walls that are assumed to scatter every electron diffusely. Grain boundaries, liners, surface states and confinement are left out, so the narrowest widths only show that model's limit. It's solved in the relaxation-time approximation, in which each state takes the transport time of the nearest patch of the Fermi surface in the bulk's full Boltzmann solution for scattering by phonons. A mean is over 192 evenly spread orientations, as for long grains in series. This model passed its lab check on elemental metals' films. With diffuse faces the main method differed from 16 measured rises in resistivity of thin single-crystal films, of 6 elemental metals and nearly all from one laboratory, by 39% on average (12 too low), where our limit for passing is 50%, and gave about half of the one magnet's. It differed from 12 less certain values by a factor of 1.5 on average. An earlier study of this model missed a stricter limit on more films. Lines are unchecked. No compound has a firm check. The indices count a conventional cell whose a, b and c are 4.19, 5.14 and 4.38 Å."], "members": [{"member": "(001), with the current along [100]", "r²SCAN": 13.4, "PBEsol": 13.2, "RPBE": 14.5}, {"member": "(001), with the current at right angles to [100]", "r²SCAN": 15.9, "PBEsol": 15.4, "RPBE": 17.2}, {"member": "(100), with the current along [001]", "r²SCAN": 44.3, "PBEsol": 44.0, "RPBE": 45.5}, {"member": "(100), with the current at right angles to [001]", "r²SCAN": 20.3, "PBEsol": 19.7, "RPBE": 21.5}, {"member": "(010), with the current along [100]", "r²SCAN": 16.5, "PBEsol": 16.4, "RPBE": 17.5}, {"member": "(010), with the current at right angles to [100]", "r²SCAN": 41.3, "PBEsol": 41.6, "RPBE": 42.9}, {"member": "(110), with the current along [001]", "r²SCAN": 41.7, "PBEsol": 41.5, "RPBE": 43.2}, {"member": "(110), with the current at right angles to [001]", "r²SCAN": 15.9, "PBEsol": 15.6, "RPBE": 17.2}, {"member": "(101), with the current along [010]", "r²SCAN": 18.2, "PBEsol": 17.7, "RPBE": 19.4}, {"member": "(101), with the current at right angles to [010]", "r²SCAN": 27.7, "PBEsol": 27.8, "RPBE": 29.1}, {"member": "(011), with the current along [100]", "r²SCAN": 14.3, "PBEsol": 14.2, "RPBE": 15.5}, {"member": "(011), with the current at right angles to [100]", "r²SCAN": 25.6, "PBEsol": 25.4, "RPBE": 27.1}, {"member": "(111), with the current along [10-1]", "r²SCAN": 27.7, "PBEsol": 27.8, "RPBE": 29.2}, {"member": "(111), with the current at right angles to [10-1]", "r²SCAN": 19.7, "PBEsol": 19.3, "RPBE": 21.0}], "agreement": {"margin": 0.2, "all methods": {"on_each_member's_sign": {"agree": 14, "disagree": 0}, "on_each_pair's_order": {"agree": 88, "disagree": 0, "too_close_to_tell": 3}}, "PBEsol against r²SCAN": {"on_each_member's_sign": {"agree": 14, "disagree": 0}, "on_each_pair's_order": {"agree": 88, "disagree": 0, "too_close_to_tell": 3}, "mean_difference": -0.207, "mean_absolute_difference_as_percent_of_the_mean_size": 1.1, "mean_absolute_difference_in_changes_between_members_as_percent_of_their_mean_size": 2.5}, "RPBE against r²SCAN": {"on_each_member's_sign": {"agree": 14, "disagree": 0}, "on_each_pair's_order": {"agree": 89, "disagree": 0, "too_close_to_tell": 2}, "mean_difference": 1.31, "mean_absolute_difference_as_percent_of_the_mean_size": 5.3, "mean_absolute_difference_in_changes_between_members_as_percent_of_their_mean_size": 1.7}}}]}